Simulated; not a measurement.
{"formula": "KLiCuF6", "space_group": "C2/m", "property": "magnetic ordering temperature, exchange couplings and magnons", "method": {"name": "r²SCAN fit to collinear orders' energies, with a classical Monte Carlo", "program": "The DFT code and UppASD 6.0.2", "known_error": "Our tests had too few crystals with such spins to give its error."}, "notes": ["These values belong to the calculated collinear order, which may well not be the real one, and another order would have others.", "The couplings are from the energies of collinear orders, with the relaxed crystal held. 16 runs were made, in cells of up to 72 atoms. The k-meshes have 24 to 48 points.", "The Curie–Weiss temperature is much rougher than an ordering temperature, and can have the wrong sign where couplings compete.", "With the same couplings, quantum spins S would have mean-field and Curie–Weiss temperatures (S + 1)/S times as large as these classical ones.", "The remaining notes are on the crystal's structure and ground state.", "r²SCAN can choose the wrong magnetic order, or give one to a crystal that really has none."], "caution": "Some of these results are doubtful; see the notes after them.", "structure": {"cell": {"a": 11.694, "b": 7.243, "c": 6.646, "beta": 124.22}, "sites": [["K", "4i", 0.3519, 0, 0.6216], ["Li", "2a", 0, 0, 0], ["Li", "2c", 0, 0, 0.5], ["Cu", "4e", 0.25, 0.25, 0], ["F", "4i", 0.0807, 0, 0.3236], ["F", "4i", 0.2302, 0, 0.0736], ["F", "8j", 0.0926, 0.3018, 0.9686], ["F", "8j", 0.1584, 0.2001, 0.6816]], "relaxed_in": "r²SCAN", "starting_structure": "a calculated one from the Alexandria database"}, "values": {"neel_temperature_K": null}, "ground_state": {"method": "r²SCAN", "program": "dft", "energy_above_hull_meV_per_atom": 59, "magnetic_order": "antiferromagnetic"}, "notes_on_the_results": {"notes": ["This fit gave KCuF₃ five times its measured temperature, so with spins on Cu none of the figures below is given as a value.", "They are fitted to E = −Σ J e·e over pairs of unit vectors, so a positive J favours parallel spins. There are 9 couplings, out to 7.2 Å, which take in those of longer bonds. Of the couplings, 6 are too small to tell from none, and taken as none. The fit misses the energies by 0.18 meV per spin, where those energies span 110 meV per spin. The spins are Cu 0.9 μB, by the orders' net moments. One of the orders lies 2.5 meV per spin below the calculated order.", "The chief couplings in meV, each with the first atom's number of such neighbours and how their spins lie: Cu–Cu −53.1 (2 at 3.62 Å, opposed), +1.3 (2 at 5.85 Å, opposed), −3.6 (2 at 7.24 Å, parallel).", "All of one atom's couplings add up to: Cu +96.4 meV. In such a sum each counts as positive where it favours this order. In the model, parallel spins lie 104 meV per spin above this order, with the structure held.", "Cooled in UppASD, the model ends in a spiral or canted state, 2.7 meV per spin below this order. That gain is 5.3% of the cooled state's energy. In that state the Cu–Cu pairs at 5.85 Å that are opposed in this order have a mean cosine of +1.00.", "In a classical Monte Carlo (UppASD) the cooled state orders at 58 K, against 394 K in mean field. That state isn't the collinear order that was calculated. In one direction its order has next to no stiffness, since its layers or chains are hardly coupled or since couplings cancel, and a lone layer or chain of such spins never quite orders. So the Monte Carlo's figure is only an estimate: the temperature at which the order spreads across the finite sample that was simulated, or across one of its layers. Whether and where the real crystal orders would depend on its anisotropy and on quantum fluctuations, which are left out. The Curie–Weiss temperature is −428 K for these classical spins.", "The remaining notes are on the crystal's structure and ground state.", "The crystal's relaxation began in space group Imma with 18 atoms in the primitive cell, and didn't keep that symmetry.", "Against the structure on which the magnetic orders were first compared, the lowest one's relaxation shifts atoms by up to 0.62 Å.", "Without a U, the gap in r²SCAN of a compound with moments on an open d shell can be several times too narrow."]}, "run_times": {"this_property": ["r²SCAN single point, 16 runs (spin-polarised): from 12 s (36 atoms, 48 k-points) to 4.9 min (72 atoms, 24 k-points) on 16 vCPUs, summing to 19 min.", "UppASD, classical Heisenberg Monte Carlo temperature scan with the model's ground state (4 spins and 12 couplings per cell, supercells of some thousands of spins): 27 s on 16 vCPUs (Intel Xeon).", "Together these used 5.1 vCPU-hours."]}}